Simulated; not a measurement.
{"formula": "HfTaMnFe", "space_group": "P4mm", "property": "magnetic ordering temperature, exchange couplings and magnons", "method": {"name": "r²SCAN linear response, with a classical Monte Carlo", "program": "The DFT code and UppASD 6.0.2"}, "notes": ["The spins are turned slightly, with all the electrons free to relax, and the energy is mapped on E = −Σ J e·e over pairs of unit vectors, so a positive J favours parallel spins.", "The Curie–Weiss temperature is much rougher than an ordering temperature, and can have the wrong sign where couplings compete.", "A coupling's neighbours are the number of such pairs that an atom of its first site has, on average.", "The values leave out spin–orbit coupling.", "The remaining notes are on the crystal's structure and ground state.", "r²SCAN puts the magnetic metals Cr, Fe and Co too low in energy beside many of their compounds, so one that has been made can seem unstable, most of all where that element is among its competing phases.", "r²SCAN can give a metal moments that are too large, or that the real one lacks, and can choose the wrong order."], "caution": "Some of these results are doubtful; see the notes after them.", "structure": {"cell": {"a": 3.092, "c": 6.172}, "sites": [["Hf", "1a", 0, 0, 0], ["Ta", "1a", 0, 0, 0.497], ["Mn", "1b", 0.5, 0.5, 0.2624], ["Fe", "1b", 0.5, 0.5, 0.7387]], "relaxed_in": "r²SCAN", "starting_structure": "a calculated one from the Alexandria database"}, "values": {"neel_temperature_K": 299, "mean_field_temperature_K": 378, "curie_weiss_temperature_K": 316, "model_keeps_the_order": true, "magnon_bandwidth_meV": 305, "fastest_magnon_speed_km_per_s": 35, "slowest_magnon_speed_km_per_s": 18, "mean_spins_by_hirshfeld_partitioning_μB": {"Fe": 0.96}, "chief_couplings": [{"pair": "Fe–Fe", "distance_Å": 3.09, "neighbours": 4, "spins": "parallel", "J_meV": 14.3}, {"pair": "Fe–Fe", "distance_Å": 4.37, "neighbours": 4, "spins": "parallel", "J_meV": -2.5}, {"pair": "Fe–Fe", "distance_Å": 6.18, "neighbours": 4, "spins": "parallel", "J_meV": 9.3}, {"pair": "Fe–Fe", "distance_Å": 6.18, "neighbours": 2, "spins": "opposed", "J_meV": 1.8}, {"pair": "Fe–Fe", "distance_Å": 6.91, "neighbours": 8, "spins": "opposed", "J_meV": -0.6}, {"pair": "Fe–Fe", "distance_Å": 6.91, "neighbours": 8, "spins": "parallel", "J_meV": -0.1}, {"pair": "Fe–Fe", "distance_Å": 8.74, "neighbours": 4, "spins": "parallel", "J_meV": -0.7}, {"pair": "Fe–Fe", "distance_Å": 8.74, "neighbours": 8, "spins": "opposed", "J_meV": -0.2}, {"pair": "Fe–Fe", "distance_Å": 9.27, "neighbours": 4, "spins": "parallel", "J_meV": 0.9}, {"pair": "Fe–Fe", "distance_Å": 9.27, "neighbours": 16, "spins": "opposed", "J_meV": -0.2}, {"pair": "Fe–Fe", "distance_Å": 12.37, "neighbours": 4, "spins": "parallel", "J_meV": 0.9}]}, "ground_state": {"method": "r²SCAN", "program": "dft", "energy_above_hull_meV_per_atom": 82, "magnetic_order": "antiferromagnetic"}, "notes_on_the_results": {"notes": ["In this calculation it is a metal. The moments on Hf (0.22 μB) and Ta (0.23 μB) count as induced, and not as spins. Induced moments are by Hirshfeld's partitioning. The spins of Fe are given the atoms' own moments, by Hirshfeld's partitioning, since the DFT code's figure for the moment that turns with each is much smaller, or of the other sign. The magnons depend on that choice, and are rough.", "All of one atom's couplings add up to: Fe +97.6 meV. In such a sum each counts as positive where it favours this order. The model fades them out between 12 and 24 Å, and each sum is of the faded ones, though the chief couplings are given whole. In the model, parallel spins lie 8.0 meV per spin above this order, with the structure held.", "In the model this order is stable against every small turn, so no spiral, canting or other order lies lower.", "Moments this small change their size as they turn, which the model leaves out, so the temperatures may be wrong by a factor of two or more.", "The magnons are from linear spin-wave theory without anisotropy. The higher magnons would be broadened by the electrons' spin flips. The model holds these small moments at a fixed size, so its magnons may be far off.", "The response is on a k-mesh of 784 points, with a smearing of 0.1 eV.", "A metal's distant couplings converge slowly. In our test on 142 metals of up to 16 atoms, by the force theorem, a k-mesh 1.5 times as fine, with the couplings faded out by 36 Å, changed the mean-field temperature by a median 1%. It changed those stiffnesses and magnon speeds that we would give as values by a median 3%, and one in ten by over 14%, and it reversed the order's stability against small turns in 9 of the metals."]}, "run_times": {"this_property": ["r²SCAN single point (8 atoms, 144 k-points, spin-polarised, light settings): 10 s on 4 vCPUs (AMD EPYC).", "r²SCAN single point with exchange couplings (8 atoms, 784 k-points, spin-polarised): 12 min on 8 vCPUs (Intel Xeon).", "UppASD, classical Heisenberg Monte Carlo temperature scan with the model's ground state and spin waves (2 spins and 950 couplings per cell, supercells of some thousands of spins): 10 min on 2 vCPUs (AMD EPYC).", "Together these used 2.0 vCPU-hours."]}}